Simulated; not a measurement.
{"formula": "ZrTa2", "space_group": "P6_3/mmc", "property": "optical response and colour of a metal", "method": {"name": "r²SCAN", "program": "dft", "known_error": "In our tests on 21 metals, its reflectance near 633 nm missed the measured one by 4 percentage points in the median, but by 19 to 28 in copper, TiN and AuAl₂, and in an earlier test by 38 in VN."}, "notes": ["The spectrum is that of independent particles, without local fields or spin–orbit coupling. The free electrons' damping isn't calculated, but taken as 0.1 eV. The transitions between bands are smeared by 0.1 eV, and their lifetimes, which would smooth peaks and dips, are left out.", "A reflectance is a flat surface's at normal incidence, and the colour is that of its mirror reflection in daylight. They and ε are means over polarisations. The film is free-standing and has that mean ε, and the sunlight is AM1.5G. The sphere is far smaller than the wavelength, and a value for a range is a mean over photon energy. The dip is the lowest clear local minimum from 390 to 750 nm, and its place is only rough.", "The lowest plasmon is taken as the first energy at which ε₁ rises through zero with an ε₂ under 2, or under 5 if that zero is sharp. The strongest peak of energy loss can lie far higher. Over 8 eV ε₁ often grazes zero, so the plasmon can be many eV wide, and another zero could have counted. Its energy hasn't been tested against measurement."], "values": {"unscreened_plasma_energy_of_free_electrons_eV": 3.29, "least_unscreened_plasma_energy_over_polarisations_eV": 3.07, "polarisation_of_plasmon_and_onset": "none, as they are those of the mean ε", "lowest_plasmon_eV": 19.35, "interband_onset_eV": null, "reflectance_percent": {"450 nm": 61, "550 nm": 59, "633 nm": 59, "650 nm": 59}, "permittivity_at_633_nm": {"ε1": 1.5, "ε2": 30}, "dip_in_reflectance": {"wavelength_nm": 700, "reflectance_percent": 57}, "interband_ε2": {"0.5 eV": 114, "0.75 eV": 57, "1 eV": 41, "1.25 eV": 39, "1.5 eV": 27, "2 eV": 29, "3 eV": 21, "5 eV": 9.5}, "colour_CIELAB": {"L*": 81, "a*": 1, "b*": -2, "C*": 2}, "sunlight_absorbed_by_an_opaque_piece_percent": 36, "daylight_through_a_10_nm_film_percent": 15, "width_of_hyperbolic_range_eV": 0.0, "absorption_of_a_small_sphere_in_water_um2_per_um3": {"400 to 700 nm": 10, "700 to 1350 nm": 4.4}, "mean_interband_ε2_from_800_to_2500_nm": 49}, "structure": {"cell": {"a": 5.573, "c": 8.943}, "sites": [["Zr", "4f", "1/3", "2/3", 0.0634], ["Ta", "2a", 0, 0, 0], ["Ta", "6h", 0.8296, 0.6592, 0.25]], "relaxed_in": "r²SCAN", "starting_structure": "a calculated one from the Open Quantum Materials Database"}, "ground_state": {"method": "r²SCAN", "program": "dft", "energy_above_hull_meV_per_atom": 62, "magnetic_order": "none"}, "notes_on_the_results": {"notes": ["The free electrons' plasma energy is 3.29 eV (3.4 across c and 3.1 along c). The mean ε₁ first rises through zero at 1.62 eV, but with an ε₂ of 26 that is too damped to count as a plasmon. The lowest zero that is sharp, or has little loss, is the plasmon at 19.35 eV.", "The mean ε₂ of the transitions between bands is already over 1 at 0.3 eV, the lowest energy that is looked at, so no onset is given. A clear window, in which it stays under 1 just above the plasmon, is looked for only where the plasmon lies under 5 eV.", "At 633 nm, depending on the polarisation, it reflects 58% across c and 62% along c, a contrast of 4 points.", "The absorption of a small sphere of it in water has no strong, clear peak between 0.5 and 5 eV, but rises to 54 μm² per μm³ by 5 eV. The sphere's plasmon needs ε₁ near −3.5 and a small ε₂.", "From 0.93 eV to 1.11 eV, ε₁ is negative for one polarisation and positive for another, and that is the widest of several such stretches. But to count as hyperbolic it has to be larger in size than ε₂ in both, and no such range is 0.05 eV wide. Within that stretch it comes nearest at 1.04 eV, where ε is −15 + 36i across c and 2.9 + 52i along c."]}, "run_times": {"this_property": ["r²SCAN single point with independent-particle optics (12 atoms, 320 k-points, 208 bands, k·p interpolation between the k-points): 1.8 min on 4 vCPUs (AMD EPYC)."]}}